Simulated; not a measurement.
{"formula": "Cr2Rh9Pd", "space_group": "P4/mmm", "property": "magnetic ordering temperature, exchange couplings and magnons", "method": {"name": "r²SCAN linear response, with a classical Monte Carlo", "program": "The DFT code and UppASD 6.0.2"}, "notes": ["The spins are turned slightly, with all the electrons free to relax, and the energy is mapped on E = −Σ J e·e over pairs of unit vectors, so a positive J favours parallel spins.", "The Curie–Weiss temperature is much rougher than an ordering temperature, and can have the wrong sign where couplings compete.", "A coupling's neighbours are the number of such pairs that an atom of its first site has, on average.", "An element's sites are numbered as they come in the structure.", "The remaining notes are on the crystal's structure and ground state.", "r²SCAN puts the magnetic metals Cr, Fe and Co too low in energy beside many of their compounds, so one that has been made can seem unstable, most of all where that element is among its competing phases.", "r²SCAN can give a metal moments that are too large, or that the real one lacks, and can choose the wrong order."], "caution": "Some of these results are doubtful; see the notes after them.", "structure": {"cell": {"a": 3.795, "c": 11.421}, "sites": [["Cr", "2g", 0, 0, 0.3332], ["Rh", "1c", 0.5, 0.5, 0], ["Rh", "2e", 0, 0.5, 0.5], ["Rh", "2h", 0.5, 0.5, 0.3355], ["Rh", "4i", 0, 0.5, 0.1719], ["Pd", "1a", 0, 0, 0]], "relaxed_in": "r²SCAN", "starting_structure": "a calculated one from the Alexandria database"}, "values": {"curie_temperature_K": 665, "mean_field_temperature_K": 841, "curie_weiss_temperature_K": 841, "model_keeps_the_order": true, "magnon_bandwidth_meV": 273, "mean_spins_by_hirshfeld_partitioning_μB": {"Cr": 2.62}, "chief_couplings": [{"pair": "Cr–Cr", "distance_Å": 3.79, "neighbours": 4, "J_meV": 8.3}, {"pair": "Cr–Cr", "distance_Å": 3.81, "neighbours": 1, "J_meV": -1.4}, {"pair": "Cr–Cr", "distance_Å": 5.37, "neighbours": 4, "J_meV": 29.5}, {"pair": "Cr–Cr", "distance_Å": 5.37, "neighbours": 4, "J_meV": 15.2}, {"pair": "Cr–Cr", "distance_Å": 6.58, "neighbours": 4, "J_meV": -1.9}, {"pair": "Cr–Cr", "distance_Å": 7.61, "neighbours": 1, "J_meV": 4.7}, {"pair": "Cr–Cr", "distance_Å": 8.49, "neighbours": 4, "J_meV": 2.4}, {"pair": "Cr–Cr", "distance_Å": 8.49, "neighbours": 4, "J_meV": 1.0}, {"pair": "Cr–Cr", "distance_Å": 8.49, "neighbours": 8, "J_meV": -0.4}, {"pair": "Cr–Cr", "distance_Å": 9.31, "neighbours": 4, "J_meV": 1.8}, {"pair": "Cr–Cr", "distance_Å": 9.31, "neighbours": 8, "J_meV": -0.5}]}, "ground_state": {"method": "r²SCAN", "program": "dft", "energy_above_hull_meV_per_atom": 17, "magnetic_order": "ferromagnetic"}, "notes_on_the_results": {"notes": ["In this calculation it is a metal. The moments on Rh1 (0.40 μB), Rh2 (0.22 μB), Rh3 (0.26 μB), Rh4 (0.36 μB) and Pd (0.22 μB) count as induced, and not as spins. Induced moments are by Hirshfeld's partitioning. The spins of Cr are given the atoms' own moments, by Hirshfeld's partitioning, since the DFT code's figure for the moment that turns with each is much smaller, or of the other sign. The magnons depend on that choice, and are rough.", "All of one atom's couplings add up to: Cr +218 meV. The model fades them out between 12 and 24 Å, and each sum is of the faded ones, though the chief couplings are given whole.", "In the model this order is stable against every small turn, so no spiral, canting or other order lies lower.", "The magnons are from linear spin-wave theory without anisotropy, and the stiffness D of ħω = Dq² is 1670 meV Å², the geometric mean of three principal values that run from 1500 to 1800. That is an exchange stiffness A of 8.9 pJ/m. The stiffness is for the crystal's own net moment, which is 0.42 times the sum of the model's spins. With the two so far apart, neither stiffness is given as a value. The higher magnons would be broadened by the electrons' spin flips.", "The response is on a k-mesh of 486 points, with a smearing of 0.1 eV.", "A metal's distant couplings converge slowly. In our test on 142 metals of up to 16 atoms, by the force theorem, a k-mesh 1.5 times as fine, with the couplings faded out by 36 Å, changed the mean-field temperature by a median 1%. It changed those stiffnesses and magnon speeds that we would give as values by a median 3%, and one in ten by over 14%, and it reversed the order's stability against small turns in 9 of the metals."]}, "run_times": {"this_property": ["r²SCAN single point (12 atoms, 100 k-points, spin-polarised, light settings): 15 s on 4 vCPUs (AMD EPYC).", "r²SCAN single point with exchange couplings (12 atoms, 486 k-points, spin-polarised): 4.2 min on 8 vCPUs (Intel Xeon).", "UppASD, classical Heisenberg Monte Carlo temperature scan with the model's ground state and spin waves (2 spins and 676 couplings per cell, supercells of some thousands of spins): 6.0 min on 2 vCPUs (AMD EPYC).", "Together these used 47 vCPU-minutes."]}}